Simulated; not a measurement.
{"formula": "Mg2GeSiN4", "space_group": "Pmn2_1", "property": "vacancy", "of": {"defect": "Ge vacancy", "ends_as": "N on Ge's site beside a vacancy of N", "charge": 0}, "method": {"name": "r²SCAN supercell, relaxed in a fixed cell", "program": "dft", "known_error": "In 25 pure metals the vacancy's energy was 0.3 eV from the measured one on average and up to 1.1 eV off, and five vacancies other than O's in compounds with a gap were 0.2 to 1.1 eV too low; no alloy or metallic compound was checked, and of magnetic compounds only two oxides, whose O vacancies were 0.3 and 0.9 eV too high."}, "notes": ["It is in a supercell of 128 atoms that repeats every 11.9 Å.", "In the compound the chemical potential of Ge is at most its element's, and wherever it is lower, the vacancy costs less by as much.", "Only the neutral defect was calculated, though in a crystal with a gap a charged one may cost less.", "The remaining notes are on the crystal's structure and ground state.", "The gap in r²SCAN is typically 20 to 30% too narrow, by our tests."], "caution": "Some of these results are doubtful; see the notes after them.", "values": {"formation_energy_with_its_atom_put_in_its_element_eV": 8.28, "element_as": "Ge (space group Fd-3m)", "change_of_net_moment_muB": 0.0}, "structure": {"cell": {"a": 6.137, "b": 5.701, "c": 5.083}, "sites": [["Mg", "4b", 0.2497, 0.1688, 0], ["Ge", "2a", 0, 0.3494, 0.4904], ["Si", "2a", 0, 0.657, 0.99], ["N", "2a", 0, 0.377, 0.1261], ["N", "2a", 0, 0.6393, 0.6487], ["N", "4b", 0.2395, 0.8121, 0.0858]], "relaxed_in": "r²SCAN", "starting_structure": "a calculated one from the Alexandria database"}, "ground_state": {"method": "r²SCAN", "program": "dft", "energy_above_hull_meV_per_atom": 55, "magnetic_order": "none"}, "notes_on_the_results": {"notes": ["With no atom moved, it would take 11.24 eV in a run without spin, and perhaps far less with spin.", "Relaxing moves the nearest atoms: 4 N by between 1.52 Å inwards and 0.43 Å outwards. That counts only the distance from the site, and the whole move is up to 2.09 Å. One N atom moves into the empty site and leaves its own, so the defect is an antisite beside a vacancy of N. The distances that shorten by 0.4 Å or more, to under 3.6 Å, are 2 N–N from 3.04 to 1.35 Å, 1 Mg–N from 3.69 to 2.82 Å, 1 Mg–N from 4.32 to 2.93 Å, 1 Mg–N from 4.84 to 2.93 Å, 1 Mg–N from 3.65 to 3.12 Å, 1 N–Si from 4.34 to 2.82 Å and 9 more, which may include new bonds.", "The crystal's gap in r²SCAN is 3.07 eV, and the vacancy leaves 2.0 electrons in it, about 0.5 eV above the valence band, and 2.0 electrons in it, about 0.9 eV above the valence band, and 2.0 empty states in it, about 2.6 eV above the valence band.", "A learned potential (PET-OMat) gave DFT its first guess. It also pushed the atoms around this vacancy to look for other minima, and the lowest that it reached in that way led DFT to the form that counts. Such a search can miss a still lower one. Nine further starting structures for DFT had a new bond or two between the vacancy's anions, or one anion moved into the empty site. Those gave no clearly lower form. Also relaxed: the same site from its first guess, 0.11 eV higher (its largest move is N's 0.41 Å); the same site from a starting structure with an anion in the empty site, 0.25 eV higher (its largest move is N's 2.00 Å, its shortest new contact is N–N at 1.32 Å and its highest filled level lies about 0.8 eV above the valence band); the same site from a starting structure with bonded anions, 0.41 eV higher (its largest move is N's 1.39 Å, its shortest new contact is N–N at 1.31 Å and its highest filled level lies about 0.7 eV above the valence band); the same site from a starting structure with an anion in the empty site, 0.50 eV higher; the same site from a starting structure with bonded anions, 1.16 eV higher; the same site from a starting structure with bonded anions, 1.27 eV higher; the same site from a starting structure with bonded anions, 2.92 eV higher."]}, "run_times": {"this_property": ["The learned potential PET-OMat, relaxations of a supercell with a vacancy (127 atoms, 1 defect position): 2.1 min on 16 vCPUs (AMD EPYC).", "r²SCAN relaxation in a fixed cell, 22 runs (4 k-points): from 47 s (128 atoms, 5 steps) to 2.8 min (127 atoms, 16 steps) on 16 vCPUs (Intel Xeon), summing to 36 min.", "r²SCAN single point, 38 runs (127 atoms): from 33 s (4 k-points) to 3.4 min (4 k-points, spin-polarised) on 16 vCPUs (Intel Xeon), summing to 49 min.", "r²SCAN single point, 2 runs (16 atoms): 8 s (32 k-points) and 15 s (128 k-points) on 4 vCPUs (Intel Xeon 6975P-C).", "Together these used 23 vCPU-hours.", "Its runs, timed or not, include those on the perfect crystal, but not any shared ones behind its element's energy."]}}